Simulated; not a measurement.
{"formula": "C17H13CuIN3S", "space_group": "P-1", "property": "orbital make-up of the electronic states", "method": {"name": "r²SCAN+rVV10, with Löwdin's projections of the states", "program": "our DFT code", "known_error": "In our tests on 61 crystals, our DFT code and VASP agreed within 0.05 eV on a centre and 1 point on a share nine times in ten, but another choice of orbitals often changes a share by 10 to 60% of itself, and typically moves a centre by 0.1 eV, or by 0.3 for an early metal's d and 0.7 for a metal's p."}, "notes": ["Our DFT code projects the states on free atoms' orbitals, made orthogonal by Löwdin's method, and our own script averages over energy, so counts and shares are approximate.", "A shell's centre is the mean energy of the middle 80% of its filled states, over all its element's atoms, and its marks are the means around their 10% and 90% points. Its count includes its share of the bonds, so a formally empty shell has one too.", "Energies are from the valence-band top, and states are counted down to −12 eV. A shell may have gaps between its marks, so its centre is a mean and needn't be a level. Weight in a distant band can pull a mark far out, and the centre too.", "The shares of the highest filled and the lowest empty state are means over any states that are degenerate with them. Those within 0.3 eV can differ, since a flatter band nearby can outweigh that state.", "The rest of the states lies in shells that aren't named, such as most elements' outer s, or in no orbital, as between the atoms. Most metals' empty p shells aren't projected on, so their neighbours' counts and shares take in part of that weight.", "These states are calculated without spin–orbit coupling, which would split I 5p.", "The remaining notes are on the crystal's structure and ground state.", "r²SCAN binds monovalent Cu in halides too weakly against divalent Cu and the metal, by 0.3 to 0.5 eV for each Cu atom in our tests against measurement. So it makes the real CuCl, CuBr and CuI unstable, and halides with less Cu too stable.", "r²SCAN+rVV10 puts Cu's and Ag's filled d levels too high, so such a compound's gap is typically 0.6 to 1.1 eV too narrow, and can close."], "caution": "Some of these results are doubtful; see the notes after them.", "values": {"filled_shells": {"N 2p": {"electrons_per_atom": 3.1, "centre_eV": -6.06, "lower_mark_eV": -9.7, "upper_mark_eV": -2.8}, "H 1s": {"electrons_per_atom": 0.6, "centre_eV": -7.17, "lower_mark_eV": -10.1, "upper_mark_eV": -4.8}, "Cu 3d": {"electrons_per_atom": 9.7, "centre_eV": -1.13, "lower_mark_eV": -3.1, "upper_mark_eV": -0.2}, "C 2p": {"electrons_per_atom": 2.5, "centre_eV": -6.19, "lower_mark_eV": -9.6, "upper_mark_eV": -2.8}, "S 3p": {"electrons_per_atom": 4.4, "centre_eV": -3.06, "lower_mark_eV": -6.5, "upper_mark_eV": -0.6}, "I 5p": {"electrons_per_atom": 5.6, "centre_eV": -2.02, "lower_mark_eV": -3.0, "upper_mark_eV": -0.7}}, "shares_within_0.3_eV_of_the_valence_band_top_percent": {"Cu 3d": 64, "N 2p": 13, "C 2p": 7, "S 3p": 6, "I 5p": 3, "H 1s": 1, "the rest": 6}, "shares_within_0.3_eV_of_the_conduction_band_bottom_percent": {"C 2p": 73, "N 2p": 19, "Cu 3d": 2, "I 5p": 1, "S 3p": 1, "the rest": 4}, "shares_of_the_highest_filled_state_percent": {"Cu 3d": 64, "N 2p": 14, "C 2p": 6, "S 3p": 5, "I 5p": 4, "H 1s": 1, "the rest": 6}, "shares_of_the_lowest_empty_state_percent": {"C 2p": 66, "N 2p": 25, "Cu 3d": 3, "I 5p": 1, "the rest": 4}}, "structure": {"cell": {"a": 7.705, "b": 9.156, "c": 13.095, "alpha": 85.08, "beta": 72.64, "gamma": 67.89}, "sites": [["N", "2i", 0.0208, 0.4925, 0.2649], ["N", "2i", 0.2072, 0.9832, 0.9111], ["N", "2i", 0.2938, 0.3289, 0.5844], ["H", "2i", 0.0868, 0.0866, 0.5006], ["H", "2i", 0.0743, 0.7586, 0.7873], ["H", "2i", 0.1462, 0.5886, 0.9375], ["H", "2i", 0.2033, 0.748, 0.3611], ["H", "2i", 0.2103, 0.456, 0.1122], ["H", "2i", 0.2293, 0.0883, 0.9019], ["H", "2i", 0.2665, 0.6783, 0.0722], ["H", "2i", 0.3118, 0.0531, 0.311], ["H", "2i", 0.302, 0.9393, 0.0467], ["H", "2i", 0.3458, 0.7896, 0.6447], ["H", "2i", 0.4001, 0.1771, 0.1359], ["H", "2i", 0.4826, 0.4886, 0.3057], ["H", "2i", 0.476, 0.8803, 0.4654], ["Cu", "2i", 0.1645, 0.2763, 0.7364], ["C", "2i", 0.0054, 0.2074, 0.4845], ["C", "2i", 0.0312, 0.5743, 0.6397], ["C", "2i", 0.0705, 0.2674, 0.3818], ["C", "2i", 0.1244, 0.7949, 0.846], ["C", "2i", 0.1439, 0.9428, 0.835], ["C", "2i", 0.1541, 0.7013, 0.4388], ["C", "2i", 0.1646, 0.701, 0.9304], ["C", "2i", 0.1731, 0.4022, 0.1886], ["C", "2i", 0.1991, 0.4783, 0.559], ["C", "2i", 0.231, 0.176, 0.2992], ["C", "2i", 0.232, 0.7487, 0.0053], ["C", "2i", 0.2518, 0.892, 0.993], ["C", "2i", 0.2612, 0.5418, 0.4587], ["C", "2i", 0.2807, 0.2441, 0.2024], ["C", "2i", 0.4293, 0.4432, 0.3832], ["C", "2i", 0.4515, 0.2388, 0.5114], ["C", "2i", 0.4758, 0.7087, 0.5899], ["S", "2i", 0.088, 0.0691, 0.7359], ["I", "2i", 0.3979, 0.2722, 0.8478]], "relaxed_in": "r²SCAN+rVV10", "starting_structure": "a measured one from the Crystallography Open Database"}, "ground_state": {"method": "r²SCAN+rVV10", "program": "our DFT code", "energy_above_hull_meV_per_atom": 193, "magnetic_order": "none"}, "notes_on_the_results": {"notes": ["What a shell has below the lowest energy that is counted, as in the 2s bands of N, O and F, is left out, so its count can be short. That limit may run through a band here, so the marks and centres of H 1s may depend on it."]}, "run_times": {"this_property": ["Our DFT code, r²SCAN+rVV10 single point with density of states (72 atoms, 36 k-points, 280-point k-mesh for the density of states): 8.5 min on 16 vCPUs (Intel Xeon)."]}}